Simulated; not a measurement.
{"material": "amorphous Ta₆₁Y₂₁Si₁₈ oxide", "family": "amorphous high-κ oxides", "design": {"base": "Ta", "second": "Si", "second_percent": 18, "third": "Y", "third_percent": 21, "fourth": null, "fourth_percent": 0, "nitrogen": 0}, "nominal_atomic_percent": {"O": 68.75, "Si": 5.62, "Ta": 19.06, "Y": 6.56}, "method": "One cell of this glass, which learned potentials quenched from the melt and DFT then relaxed. One cell's values scatter about the glass's. Springs kept the hot anions from pairing. So fast a quench leaves more disorder than a real glass has, and the composition may really crystallise or unmix. VASP then calculated the cells in r²SCAN+rVV10 at one k-point, without spin. A cell counts as relaxed if no force is over 0.15 eV/Å. A learned potential proposes how the ions follow a strain or a field, and directions in which it slides are pinned. That can leave one cell's modulus a fifth too high. The moduli are Voigt's averages, an upper bound. Neighbours are counted within 1.32 times the cation's usual distance to its three nearest anions, and their means are over the cations. The mean bond length averages each kind of bond's median. The formation energy is from the elements' crystals and molecules, whose runs had their own cutoff and k-meshes, with no correction. The electrons' responses are plain r²SCAN's. The spectrum is of independent electrons on a finer mesh, with the empty bands raised by HSE06's shift. Tauc's line is fitted where α is 30,000 to 200,000 per cm, and no gap is given where it ends well below the cells' lowest transitions. The index is at 633 nm, from ε∞ in a finite field, with that spectrum's dispersion.", "check_against_measurements": {"summary": "Against measurements on dense films and bulk glasses of oxides and oxynitrides, this method's mean error, and its root-mean-square error in a change, were: density 1% low and 5% (45 cases); Young's modulus 18% low and 21% (29 cases); index 1% high and 3% (34 cases); dielectric constant κ 3% low and 37% (76 cases); Tauc gap 13% low and 23% (31 cases, and 1 with no value). Over amorphous materials of all sorts, they were 1% high and 2% for 50 bond lengths, and 1% high and 13% for 53 coordination numbers. No formation energy or thermal conductivity was compared.", "properties": {"density": {"bar": "met", "least_change_taken_as_resolved": "12%"}, "Young's modulus": {"bar": "missed, with an error in a change of 21% (23% among films), against a bar of 11% and 64% for predicting no change", "least_change_taken_as_resolved": "26%"}, "refractive index": {"bar": "missed, with an error in a change of 4.1% among films, against a bar of 3.5% and 19% for predicting no change", "least_change_taken_as_resolved": "7%"}, "dielectric constant κ": {"bar": "missed, with an error in a change of 37% (45% among films), against a bar of 15% and 90% for predicting no change", "least_change_taken_as_resolved": "57%"}, "Tauc gap": {"bar": "missed, with an error in a change of 23%, against a bar of 9% and 39% for predicting no change", "least_change_taken_as_resolved": "26%"}, "mean bond length": {"bar": "missed, with an error in a change of 2.7% among films, against a bar of 2% and 22% for predicting no change", "least_change_taken_as_resolved": "4%"}, "mean coordination number": {"bar": "missed, with an error in a change of 13% (15% among films), against a bar of 10% and 69% for predicting no change", "least_change_taken_as_resolved": "17%"}}}, "atoms_in_the_cell": {"O": 70, "Si": 6, "Ta": 19, "Y": 7}, "density_g_per_cm3": 5.977, "youngs_modulus_gpa": 67.835, "mean_coordination": 5.281, "mean_bond_length_angstrom": 1.992, "formation_energy_ev_per_atom": -3.154, "static_dielectric_constant": 12.726, "refractive_index": 1.906, "tauc_gap_ev": 4.981, "bulk_modulus_gpa": 51.876, "shear_modulus_gpa": 26.455, "electronic_dielectric_constant": 3.513, "hse06_gap_between_levels_at_gamma_ev": 4.526, "failures": [], "structure_from_the_learned_potential": {"cubic_cell_side_angstrom": 11.406, "positions_angstrom": {"O": [[10.171, 9.571, 5.415], [10.885, 1.653, 10.568], [5.053, 7.139, 3.849], [6.616, 10.974, 9.452], [1.182, 10.12, 8.957], [0.272, 9.583, 2.514], [1.657, 1.094, 0.787], [5.466, 5.859, 1.209], [6.259, 8.032, 11.162], [7.319, 3.664, 2.208], [7.358, 8.172, 4.731], [9.704, 1.46, 2.802], [5.109, 2.224, 9.276], [2.579, 5.239, 4.828], [0.398, 4.261, 6.533], [5.407, 4.442, 3.982], [6.599, 4.599, 8.075], [5.911, 6.969, 7.083], [0.142, 6.885, 4.243], [4.956, 6.097, 9.993], [3.635, 11.12, 7.48], [3.462, 11.204, 10.204], [7.812, 6.233, 3.014], [9.649, 4.856, 1.15], [10.751, 2.491, 8.032], [10.332, 10.053, 10.845], [2.569, 7.954, 10.009], [4.612, 9.184, 9.16], [0.261, 3.391, 3.146], [10.649, 8.217, 8.437], [3.701, 7.904, 6.036], [6.763, 8.594, 2.245], [1.996, 1.993, 9.314], [7.907, 2.37, 8.099], [9.831, 6.944, 10.414], [1.306, 9.088, 5.025], [0.444, 6.625, 0.757], [1.891, 9.807, 0.327], [3.92, 2.413, 3.662], [8.294, 3.321, 4.449], [7.439, 5.788, 11.02], [3.159, 5.074, 2.066], [0.764, 0.758, 3.21], [0.181, 5.312, 9.372], [5.111, 9.924, 4.391], [9.55, 0.031, 8.55], [6.224, 9.512, 6.829], [2.414, 7.329, 3.206], [4.834, 3.418, 6.434], [7.807, 10.081, 0.431], [4.427, 1.63, 1.183], [0.959, 0.54, 7.177], [3.884, 8.047, 0.992], [8.326, 1.038, 10.602], [5.213, 10.226, 0.633], [6.916, 1.01, 1.721], [7.569, 5.511, 5.806], [9.334, 8.314, 2.99], [2.827, 5.21, 8.06], [3.089, 10.664, 2.771], [8.298, 8.874, 9.258], [10.805, 1.846, 5.116], [1.191, 7.09, 6.846], [0.788, 4.02, 0.247], [6.75, 1.088, 4.269], [5.965, 0.924, 7.084], [8.457, 6.529, 8.079], [6.392, 3.225, 11.338], [2.271, 2.582, 5.886], [9.16, 3.661, 10.308]], "Si": [[11.11, 1.935, 3.477], [6.507, 9.239, 0.792], [5.945, 6.448, 11.152], [7.818, 7.848, 3.224], [9.251, 7.592, 9.001], [7.123, 5.925, 7.329]], "Ta": [[1.078, 5.464, 7.744], [1.539, 10.919, 1.97], [4.047, 6.779, 2.325], [7.862, 1.87, 3.083], [2.328, 0.149, 8.696], [9.325, 1.941, 9.188], [0.485, 2.29, 6.523], [3.62, 9.296, 10.862], [6.014, 2.728, 7.815], [10.833, 5.439, 11.213], [3.632, 3.624, 5.039], [2.096, 7.441, 5.138], [5.517, 10.72, 7.978], [5.561, 8.466, 5.307], [8.687, 10.516, 10.205], [10.918, 8.687, 3.988], [1.088, 2.293, 10.954], [7.949, 4.152, 0.274], [7.242, 4.798, 4.118]], "Y": [[5.854, 1.02, 11.099], [1.051, 5.323, 2.762], [10.939, 10.136, 7.361], [4.983, 0.387, 3.008], [0.436, 8.537, 10.538], [4.863, 3.583, 1.77], [4.079, 7.095, 8.369]]}}, "structure_relaxed_by_dft": {"cubic_cell_side_angstrom": 11.412, "positions_angstrom": {"O": [[10.201, 9.569, 5.415], [10.88, 1.61, 10.566], [5.035, 7.16, 3.862], [6.631, 10.983, 9.472], [1.159, 10.125, 8.963], [0.247, 9.603, 2.466], [1.653, 1.08, 0.769], [5.478, 5.834, 1.208], [6.326, 8.0, 11.196], [7.324, 3.648, 2.239], [7.366, 8.152, 4.751], [9.72, 1.46, 2.81], [5.097, 2.213, 9.299], [2.603, 5.283, 4.853], [0.369, 4.289, 6.526], [5.413, 4.469, 4.009], [6.602, 4.594, 8.086], [5.899, 6.957, 7.083], [0.153, 6.893, 4.223], [4.966, 6.11, 9.992], [3.638, 11.084, 7.449], [3.468, 11.192, 10.164], [7.812, 6.241, 2.998], [9.629, 4.857, 1.154], [10.782, 2.521, 8.063], [10.347, 10.053, 10.855], [2.563, 7.959, 9.998], [4.639, 9.171, 9.175], [0.263, 3.397, 3.125], [10.653, 8.194, 8.443], [3.708, 7.936, 6.067], [6.767, 8.622, 2.273], [1.99, 1.975, 9.29], [7.914, 2.371, 8.09], [9.785, 6.96, 10.449], [1.349, 9.107, 4.931], [0.439, 6.629, 0.765], [1.915, 9.813, 0.319], [3.946, 2.416, 3.686], [8.294, 3.304, 4.471], [7.448, 5.739, 11.003], [3.167, 5.043, 2.085], [0.789, 0.764, 3.22], [0.15, 5.425, 9.369], [5.128, 9.931, 4.426], [9.553, 0.043, 8.568], [6.253, 9.514, 6.865], [2.408, 7.309, 3.156], [4.832, 3.43, 6.459], [7.806, 10.107, 0.444], [4.408, 1.606, 1.195], [0.95, 0.534, 7.162], [3.909, 8.021, 0.965], [8.33, 1.061, 10.617], [5.215, 10.204, 0.615], [6.908, 1.026, 1.749], [7.579, 5.512, 5.811], [9.346, 8.326, 2.995], [2.765, 5.245, 8.045], [3.1, 10.64, 2.764], [8.308, 8.907, 9.258], [10.829, 1.866, 5.122], [1.18, 7.157, 6.791], [0.75, 4.019, 0.179], [6.744, 1.064, 4.308], [5.962, 0.924, 7.095], [8.44, 6.542, 8.096], [6.375, 3.222, 11.369], [2.277, 2.626, 5.895], [9.182, 3.665, 10.308]], "Si": [[11.131, 1.94, 3.483], [6.521, 9.232, 0.8], [5.967, 6.425, 11.157], [7.831, 7.856, 3.235], [9.241, 7.603, 9.018], [7.122, 5.923, 7.336]], "Ta": [[1.019, 5.539, 7.718], [1.544, 10.928, 1.967], [4.062, 6.762, 2.317], [7.869, 1.855, 3.13], [2.316, 0.134, 8.659], [9.339, 1.955, 9.188], [0.505, 2.317, 6.532], [3.624, 9.3, 10.867], [6.012, 2.722, 7.838], [10.813, 5.455, 11.212], [3.657, 3.656, 5.044], [2.136, 7.452, 5.104], [5.515, 10.72, 8.003], [5.57, 8.462, 5.342], [8.699, 10.54, 10.227], [10.951, 8.701, 3.975], [1.079, 2.276, 10.933], [7.961, 4.115, 0.285], [7.259, 4.804, 4.118]], "Y": [[5.861, 1.015, 11.125], [1.046, 5.343, 2.742], [10.918, 10.139, 7.369], [4.972, 0.369, 3.044], [0.443, 8.526, 10.549], [4.868, 3.556, 1.784], [4.056, 7.093, 8.379]]}}, "run_times": ["melt and quench on the learned potential PET-MAD-S 1.6 (with VASP's single points, to correct its pressure), 6 runs (99 to 103 atoms): 4,385 to 7,618 s each on 4 vCPUs (AMD EPYC, Intel Xeon).", "r²SCAN+rVV10 relaxation in VASP, 6 runs (99 to 103 atoms): 303 to 666 s each on 16 vCPUs (AMD EPYC, Intel Xeon).", "r²SCAN response to a field in VASP, 4 runs (99 to 103 atoms): 1,424 to 4,825 s each on 16 vCPUs (AMD EPYC, Intel Xeon).", "r²SCAN+rVV10 force constants in VASP, 4 runs (99 to 103 atoms): 772 to 1,101 s each on 16 vCPUs (AMD EPYC).", "r²SCAN+rVV10 elastic constants in VASP, 5 runs (99 to 103 atoms): 817 to 1,251 s each on 16 vCPUs (AMD EPYC).", "HSE06 levels in VASP, 4 runs (99 to 103 atoms): 309 to 2,126 s each on 16 vCPUs (AMD EPYC).", "r²SCAN optical spectrum in VASP, 4 runs (99 to 103 atoms): 732 to 1,178 s each on 16 vCPUs (AMD EPYC, Intel Xeon).", "r²SCAN+rVV10 elastic constants in VASP, with no result: 1,690 s on 16 vCPUs (AMD EPYC)."]}